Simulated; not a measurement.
{"formula": "Tl2BiP2S7", "space_group": "C2/c", "property": "relaxed structure and ground state", "method": {"name": "PBE", "program": "VASP 6.6.1", "in_general": "The crystal is relaxed with density functional theory in VASP, a plane-wave PAW code, using PBE, a GGA functional, with spin. DFT starts from a learned potential's guess (PET-MAD or PET-OMat) where that lies near the starting structure, and from the starting structure too where the guess goes far. A few collinear magnetic orders are tried wherever a moment survives, and the relaxation keeps the starting symmetry unless such an order lowers it. All this is at 0 K, for perfectly ordered crystals, without zero-point energy, spin–orbit coupling, a Hubbard U or long-range dispersion forces. VASP gives the energies, forces and stresses, and our own optimiser moves the atoms and the cell, with the stress corrected for the finite cutoff.", "caveats": ["Spin–orbit coupling, which is left out, may narrow this gap. In our tests on 266 insulators with bismuth, pooled over methods from PBE and r²SCAN to hybrids and G₀W₀, it took 0.45 eV off the gap in the median, and up to 1.7."]}, "structure": {"cell": {"a": 23.72, "b": 6.812, "c": 19.372, "beta": 119.76}, "sites": [["Tl", "8f", 0.0018, 0.0609, 0.3729], ["Tl", "8f", 0.1752, 0.4973, 0.5283], ["Bi", "8f", 0.1641, 0.4253, 0.7461], ["P", "8f", 0.0493, 0.4541, 0.806], ["P", "8f", 0.1655, 0.0211, 0.1391], ["S", "8f", 0.0319, 0.4565, 0.8974], ["S", "8f", 0.0956, 0.2037, 0.8004], ["S", "8f", 0.1033, 0.2125, 0.5903], ["S", "8f", 0.0987, 0.3079, 0.2989], ["S", "8f", 0.1103, 0.2714, 0.1088], ["S", "8f", 0.2169, 0.0213, 0.7618], ["S", "8f", 0.232, 0.0328, 0.0995]], "relaxed_in": "PBE", "starting_structure": "a measured one from the Crystallography Open Database", "before_relaxation": {"space_group": "C2/c", "cell": {"a": 22.964, "b": 6.694, "c": 18.472, "beta": 121.2}, "sites": [["Tl", "8f", 0.011, 0.0234, 0.3864], ["Tl", "8f", 0.1819, 0.4988, 0.5269], ["Bi", "8f", 0.1605, 0.4558, 0.7454], ["P", "8f", 0.0488, 0.4824, 0.8112], ["P", "8f", 0.1624, 0.0021, 0.1348], ["S", "8f", 0.0242, 0.4837, 0.8996], ["S", "8f", 0.0985, 0.2295, 0.8104], ["S", "8f", 0.0986, 0.2356, 0.5827], ["S", "8f", 0.1015, 0.2754, 0.3088], ["S", "8f", 0.1048, 0.252, 0.0982], ["S", "8f", 0.2168, 0.0349, 0.7642], ["S", "8f", 0.2305, 0.0085, 0.0931]]}}, "values": {"volume_Å3_per_atom": 28.31, "density_g_per_cm3": 4.42, "formation_energy_eV_per_atom": -0.391, "band_gap_eV": 2.11, "least_direct_gap_eV": 2.15, "magnetic_order": "none"}, "measured": ["Measured at 175 K: a = 22.964 Å, b = 6.694 Å, c = 18.472 Å and β = 121.20° (McGuire et al., Chemistry of Materials, 2005; COD 4000519). The relaxed volume is 11.9% larger. In the measured cell, the relaxed fractional coordinates put the farthest atom 0.34 Å from its measured place."], "notes_on_the_results": {"notes": ["Relaxed Tl₂BiP₂S₇: space group C2/c, 48 atoms in the primitive cell, 28.31 Å³ per atom, 4.42 g/cm³", "Neighbours: Tl1 has 9 S at 3.19 to 3.81 Å [2 more S at 4.54 to 4.58 Å]. Tl2 has 5 S at 3.09 to 3.58 Å [1 more S at 3.86 Å]. Bi has 7 S at 2.78 to 3.10 Å. P1 has 3 S (1 at 2.01, 1 at 2.05 and 1 at 2.06 Å) and 1 P at 2.27 Å. P2 has 4 S (2 at 2.05, 1 at 2.07 and 1 at 2.08 Å). S1 has 1 P at 2.01 Å and 3 Tl (1 at 3.09, 1 at 3.35 and 1 at 3.58 Å). S2 and S4 have 1 P at 2.05 to 2.06 Å, 1 Bi at 2.78 to 2.89 Å (P–S–Bi 87 to 90°) and 2 Tl at 3.42 to 3.67 Å. S3 has 1 P at 2.05 Å, 1 Bi at 2.99 Å and 3 Tl (1 at 3.19, 1 at 3.46 and 1 at 3.81 Å). S5 has 1 P at 2.05 Å, 1 Bi at 3.10 Å and 2 Tl at 3.11 and 3.19 Å. S6 has 1 P at 2.08 Å, 2 Bi at 2.97 and 2.98 Å and 1 Tl at 3.58 Å. S7 has 1 P at 2.07 Å, 1 Bi at 2.79 Å (P–S–Bi 92°) and 1 Tl at 3.48 Å. The shortest Bi–P distance is 3.46 Å and Tl–P 3.85 Å.", "DFT ends in this structure both from the starting structure and from a learned potential's guess.", "Formation energy: −0.391 eV per atom, from hcp Tl (space group P6_3/mmc), rhombohedral Bi (space group R-3m), black P (space group Cmce; measured enthalpies usually start from red P or else from white P, which lies higher) and orthorhombic S₈ (space group Fddd).", "Magnetism: no moments survive from a start with parallel spins.", "Band gap (PBE): 2.11 eV, indirect, from a point near k = (1, 0.33, 0) to a point near k = (0.32, 0, 0.28). The least direct gap is 2.15 eV, at a point near k = (0.32, 0, 0.28). Spin–orbit coupling, which is left out, may narrow this gap. In our tests on 266 insulators with bismuth, pooled over methods from PBE and r²SCAN to hybrids and G₀W₀, it took 0.45 eV off the gap in the median, and up to 1.7. Here k is in the reciprocal axes of the conventional cell."]}, "run_times": {"this_calculation": ["The learned potential PET-MAD, first guess at the structure, which DFT may not use (48 atoms): 35 s on 4 vCPUs (AMD EPYC).", "VASP, PBE single point, 2 runs (48 atoms, 5 k-points, spin-polarised, light settings): 4.2 to 4.3 min each on 32 vCPUs (Intel Xeon).", "The learned potential PET-OMat, finite-difference Hessian to precondition DFT's relaxation, 4 runs (48 atoms): 16 to 18 s each on 4 vCPUs (Intel Xeon), summing to 68 s.", "VASP, PBE relaxation, 4 runs (48 atoms): from 4.9 min (3 k-points, 3 steps) to 28 min (24 k-points, 3 steps) on 32 vCPUs, summing to 70 min.", "VASP, PBE single point with band energies (48 atoms, 10 k-points, bands at 90 k-points): 50 min on 32 vCPUs (AMD EPYC).", "Together these used 69 vCPU-hours."]}}